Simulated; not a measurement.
{"formula": "Ca2Zn7In", "space_group": "P-4m2", "property": "electric field gradients and quadrupole couplings", "method": {"name": "r²SCAN", "program": "dft", "known_error": "In our tests on 74 crystals, 83 quadrupole couplings of various elements lay typically 10% from the measured ones, and within 25% four times in five, though small ones can be far off."}, "notes": ["The gradients are for atoms at rest. Vzz is the tensor's principal value of largest size. A coupling is the size of eQVzz/h, for the isotope's tabulated quadrupole moment Q (Stone, IAEA, INDC(NDS)-0833, 2021). A site's number counts its element's sites in the structure's order.", "Spin–orbit coupling is left out, which can move the gradients at and beside In. In our tests it moved some heavy elements' by next to nothing, and Bi's in Bi₂Se₃ by over half.", "At Ca, Zn1, Zn3, Zn4 and Zn5, a coarser mesh of k-points may change the gradient by up to a quarter, or by 0.04 × 10²¹ V/m² where it is small."], "caution": "Some of these results are doubtful; see the notes after them.", "values": {"sites": {"Ca": {"Vzz_1e21_V_per_m2": 1.08, "asymmetry": 0.22, "isotope": "43Ca", "quadrupole_coupling_size_MHz": 1.07, "highest_NQR_line_MHz": 0.227}, "Zn1": {"Vzz_1e21_V_per_m2": -0.28, "asymmetry": 0.0, "isotope": "67Zn", "quadrupole_coupling_size_MHz": 0.826, "highest_NQR_line_MHz": 0.248}, "Zn2": {"Vzz_1e21_V_per_m2": null}, "Zn3": {"Vzz_1e21_V_per_m2": -1.13, "asymmetry": 0.0, "isotope": "67Zn", "quadrupole_coupling_size_MHz": 3.32, "highest_NQR_line_MHz": 0.996}, "Zn4": {"Vzz_1e21_V_per_m2": -1.26, "asymmetry": 0.83, "isotope": "67Zn", "quadrupole_coupling_size_MHz": 3.73, "highest_NQR_line_MHz": 1.02}, "Zn5": {"Vzz_1e21_V_per_m2": -0.7, "asymmetry": 0.18, "isotope": "67Zn", "quadrupole_coupling_size_MHz": 2.08, "highest_NQR_line_MHz": 0.619}, "In": {"Vzz_1e21_V_per_m2": -5.09, "asymmetry": 0.0, "Vzz_axis": "along c", "isotope": "115In", "quadrupole_coupling_size_MHz": 95.0, "highest_NQR_line_MHz": 15.8}}}, "structure": {"cell": {"a": 4.231, "c": 10.879}, "sites": [["Ca", "2g", 0, 0.5, 0.2389], ["Zn", "1a", 0, 0, 0], ["Zn", "1b", 0.5, 0.5, 0], ["Zn", "1c", 0.5, 0.5, 0.5], ["Zn", "2g", 0, 0.5, 0.6492], ["Zn", "2g", 0, 0.5, 0.8741], ["In", "1d", 0, 0, 0.5]], "relaxed_in": "r²SCAN", "starting_structure": "a calculated one from the Alexandria database"}, "ground_state": {"method": "r²SCAN", "program": "dft", "energy_above_hull_meV_per_atom": 48, "magnetic_order": "none"}, "notes_on_the_results": {"notes": ["In 10²¹ V/m², Vzz comes out as −0.05 (asymmetry 0.00) at Zn2. That isn't given as a value, since it changes much with the k-points.", "By Löwdin's projections, In's p orbital along the axis of Vzz holds 1.15 electrons, and the two across it 1.07 each on average. These counts move charge from anions to cations, so they compare only between sites with like neighbours, and to about 0.03 electron. In our tests an imbalance of under 0.2 electron followed the gradient poorly.", "Where the asymmetry is near 1, Vzz's sign and axis say little."]}, "run_times": {"this_property": ["r²SCAN single point with electric field gradients (10 atoms, 1,960 k-points): 26 s on 16 vCPUs (AMD EPYC).", "r²SCAN single point with electric field gradients (10 atoms, 968 k-points): 52 s on 4 vCPUs (AMD EPYC).", "r²SCAN single point (10 atoms, 432 k-points): 37 s on 4 vCPUs (AMD EPYC).", "Together these used 13 vCPU-minutes."]}}